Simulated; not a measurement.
{"formula": "LaCuSi", "space_group": "P6_3/mmc", "property": "orbital make-up of the electronic states", "method": {"name": "r²SCAN, with Löwdin's projections of the states", "program": "our DFT code", "known_error": "In our tests on 61 crystals, our DFT code and VASP agreed within 0.05 eV on a centre and 1 point on a share nine times in ten, but another choice of orbitals often changes a share by 10 to 60% of itself, and typically moves a centre by 0.1 eV, or by 0.3 for an early metal's d and 0.7 for a metal's p."}, "notes": ["Our DFT code projects the states on free atoms' orbitals, made orthogonal by Löwdin's method, and our own script averages over energy, so counts and shares are approximate.", "A shell's centre is the mean energy of the middle 80% of its filled states, over all its element's atoms, and its marks are the means around their 10% and 90% points. Its count includes its share of the bonds, so a formally empty shell has one too.", "Energies are from the Fermi level, and states are counted down to −12 eV, or −17 for La 5d and Si 3p. A shell may have gaps between its marks, so its centre is a mean and needn't be a level. Weight in a distant band can pull a mark far out, and the centre too.", "Densities of states are of both spins, and are converged to about 5%, except beside narrow peaks and in dips. Those at the Fermi level are averaged over about 0.1 eV, so beside a steep edge they take in its tail.", "The rest of the states lies in shells that aren't named, such as most elements' outer s, or in no orbital, as between the atoms. Most metals' empty p shells aren't projected on, so their neighbours' counts and shares take in part of that weight.", "The d shell of La is wide enough to take in part of the neighbours' states, so its weight in the filled states and at the Fermi level can be too high.", "The f shell of La is empty in the free atom, so its count is mixed in from other states, and its weight in the filled states and at the Fermi level depends much on the projection."], "structure": {"cell": {"a": 4.215, "c": 8.389}, "sites": [["La", "2a", 0, 0, 0], ["Cu", "2c", "1/3", "2/3", 0.25], ["Si", "2d", "1/3", "2/3", 0.75]], "relaxed_in": "r²SCAN", "starting_structure": "a measured one from the Crystallography Open Database"}, "values": {"filled_shells": {"La 5d": {"electrons_per_atom": 2.1, "centre_eV": -2.48, "lower_mark_eV": -6.9, "upper_mark_eV": -0.6}, "La 4f": {"electrons_per_atom": 0.2, "centre_eV": -1.69, "lower_mark_eV": -4.6, "upper_mark_eV": -0.4}, "Cu 3d": {"electrons_per_atom": 9.7, "centre_eV": -3.34, "lower_mark_eV": -3.9, "upper_mark_eV": -2.5}, "Si 3p": {"electrons_per_atom": 3.3, "centre_eV": -2.12, "lower_mark_eV": -4.4, "upper_mark_eV": -0.6}}, "states_at_the_fermi_level_per_eV_per_atom": 0.29, "mean_states_per_eV_per_atom_in_ranges_from_the_fermi_level": {"−1.5 to 0 eV": 0.67, "−0.3 to 0 eV": 0.22, "0 to 0.3 eV": 0.79, "0 to 1.5 eV": 0.46}, "shares_at_the_fermi_level_percent": {"La 5d": 59, "Si 3p": 19, "Cu 3d": 7, "La 4f": 3, "the rest": 12}, "states_at_the_fermi_level_per_eV_per_atom_of_its_element": {"La 5d": 0.52, "La 4f": 0.029, "Cu 3d": 0.059, "Si 3p": 0.17}}, "ground_state": {"method": "r²SCAN", "program": "our DFT code", "energy_above_hull_meV_per_atom": 0, "magnetic_order": "none"}, "notes_on_the_results": {"notes": ["Within 1.5 eV of the Fermi level the density of states, per eV and atom and averaged over about 0.1 eV, is highest (1.30) at −0.80 eV. It stays above half of that from −1.18 to −0.58 eV. Within 1.5 eV of the Fermi level it is lowest (0.12) at +1.30 eV.", "The remaining notes are on the crystal's structure and ground state.", "An estimate puts this formula's other structure higher. It rests on a stored DFT result in VASP's r²SCAN, shifted by a fit to the scale of our DFT code's r²SCAN. Only the shift depends on a structure that a learned potential relaxed."]}, "run_times": {"this_property": ["Our DFT code, r²SCAN single point with density of states (6 atoms, 500 k-points, 2,592-point k-mesh for the density of states): 36 s on 4 vCPUs (Intel Xeon)."]}}